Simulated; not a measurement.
{"material": "Ge/Si₀.₃₇₅Ge₀.₆₂₅ on Si₀.₃₇₅Ge₀.₆₂₅(001)", "family": "junctions of silicon, germanium and tin", "design": {"substrate": "Si0.375Ge0.625", "face": "001", "first": "Ge", "second": "Si0.375Ge0.625"}, "junction": "Ge/Si₀.₃₇₅Ge₀.₆₂₅ on Si₀.₃₇₅Ge₀.₆₂₅(001)", "substrate": "Si0.375Ge0.625", "face": "001", "method": "VASP. Each layer is strained to the substrate's lattice and relaxed in r²SCAN+rVV10. Its band edges are HSE06's, plus the shift that spin–orbit coupling gives the valence edge in r²SCAN. A superlattice of the two, relaxed in r²SCAN, lines them up. An alloy's conduction edge is the centre of its lowest unfolded valley. Its valence edge comes from the centre of its cell's three top levels, split again by the standard three-band formula, with its parents' calculated splitting under this strain and the cell's own strength of spin–orbit coupling.", "check_against_measurements": {"summary": "Against 19 measured junctions on (001), the barrier for holes missed by 0.10 eV on average, which passed narrowly. Most were measured by only one laboratory each, 17 have pure silicon as one side, and only three differ in tin, by up to 10%. The four barriers for electrons all join silicon to alloys with at most 35% germanium, so those in germanium-rich or tin alloys are unchecked, as are junctions of germanium with its tin alloys, the (110) face and the gaps.", "properties": {"barrier for holes": {"bar": "met", "least_change_taken_as_resolved": "0.2 eV"}, "barrier for electrons": {"bar": "missed, with only four measured junctions against the six needed, though those were 0.05 eV off on average", "least_change_taken_as_resolved": "0.2 eV"}}}, "limits": "The atoms are at rest and the interfaces abrupt. Each layer is taken as coherent and uniform, whether or not it could be grown so. This method's gaps are mostly too small, by up to about 0.3 eV in cubic III–V compounds, 0.5 in cubic II–VI ones and 0.9 in ZnO, so it can close a narrow gap that is really open. Against the centre of the top levels in cells of 256 atoms, in r²SCAN without spin–orbit coupling, an alloy's valence edge was mostly within 0.04 eV, but up to 0.12 too low in alloys of very unlike anions, whose highest, partly localised level lay up to 0.18 above it. The small cell also mixes the valleys, so the conduction edge can lie 0.3 eV above the cell's lowest level, and is then uncertain by about 0.1.", "definition": "A barrier is the step in energy that a carrier meets in passing from the first layer into the second, as the mean of the superlattice's two interfaces. For electrons it is the second layer's conduction edge less the first's, and for holes the first layer's valence edge less the second's.", "barriers_eV": {"HSE06": {"electrons": -0.145, "holes": 0.361}, "HSE06 with spin–orbit coupling": {"electrons": -0.145, "holes": 0.388}}, "alignment_as_calculated": "of type II, with electrons in the second layer and holes in the first, whose edges lie 0.55 eV apart, though its smaller barrier is near enough to zero for the method's error to change the type", "first_layer": {"material": "Ge", "cell": "four atoms", "unstrained_a_by_Vegards_law_A": 5.65, "mean_strain_in_plane_percent": -1.45, "strain_along_growth_axis_percent": 1.11, "mean_tensile_stress_in_plane_GPa": -2.2, "mean_bond_lengths_A": {"Ge–Ge": 2.432}, "band_gap_eV": {"HSE06": 0.791, "HSE06 with spin–orbit coupling": 0.695}, "HSE06_valleys_above_conduction_edge_eV": {"L": [-0.0, -0.0, -0.0, -0.0], "Δ": [0.08, 0.08, 0.33], "Γ": [0.22], "X": [0.29, 0.29, 0.51]}, "r2SCAN_splitting_of_top_two_valence_bands_eV": 0.105, "structure_before_relaxing": {"cell_A": [[3.937, 0.0, 0.0], [0.0, 3.937, 0.0], [0.0, 0.0, 5.728]], "symbols": ["Ge", "Ge", "Ge", "Ge"], "positions_A": [[0.0, 0.0, 0.716], [1.969, 0.0, 2.148], [1.969, 1.969, 3.58], [0.0, 1.969, 5.012]]}, "structure_after_relaxing": {"cell_A": [[3.937, 0.0, 0.0], [0.0, 3.937, 0.0], [0.0, 0.0, 5.713]], "symbols": ["Ge", "Ge", "Ge", "Ge"], "positions_A": [[-0.0, -0.0, 0.714], [1.969, 0.0, 2.142], [1.969, 1.969, 3.57], [0.0, 1.969, 4.998]]}}, "second_layer": {"material": "Si0.375Ge0.625", "cell": "one special quasirandom structure of 32 atoms", "unstrained_a_by_Vegards_law_A": 5.568, "mean_strain_in_plane_percent": 0.0, "strain_along_growth_axis_percent": -0.24, "mean_tensile_stress_in_plane_GPa": 0.2, "mean_bond_lengths_A": {"Ge–Ge": 2.439, "Si–Ge": 2.398, "Si–Si": 2.366}, "band_gap_eV": {"HSE06": 1.007, "HSE06 with spin–orbit coupling": 0.938}, "HSE06_valleys_above_conduction_edge_eV": {"Δ": [0.06, 0.06, 0.0], "X": [0.17, 0.17, 0.1], "L": [0.3, 0.26, 0.29, 0.31], "Γ": [1.1]}, "splitting_of_top_two_valence_bands_from_its_parents_under_this_strain_eV": 0.0, "small_cells_own_highest_level_above_the_valence_edge_eV": 0.005, "structure_before_relaxing": {"cell_A": [[7.874, 0.0, 0.0], [0.0, 7.874, 0.0], [0.0, 0.0, 11.136]], "symbols": ["Si", "Ge", "Ge", "Ge", "Ge", "Ge", "Si", "Ge", "Si", "Ge", "Si", "Ge", "Ge", "Ge", "Ge", "Ge", "Si", "Si", "Si", "Ge", "Ge", "Ge", "Ge", "Si", "Si", "Ge", "Ge", "Si", "Ge", "Si", "Ge", "Si"], "positions_A": [[0.0, 0.0, 0.696], [1.969, 0.0, 2.088], [1.969, 1.969, 3.48], [0.0, 1.969, 4.872], [0.0, 0.0, 6.264], [1.969, 0.0, 7.656], [1.969, 1.969, 9.048], [0.0, 1.969, 10.44], [0.0, 3.937, 0.696], [1.969, 3.937, 2.088], [1.969, 5.906, 3.48], [0.0, 5.906, 4.872], [0.0, 3.937, 6.264], [1.969, 3.937, 7.656], [1.969, 5.906, 9.048], [0.0, 5.906, 10.44], [3.937, 0.0, 0.696], [5.906, 0.0, 2.088], [5.906, 1.969, 3.48], [3.937, 1.969, 4.872], [3.937, 0.0, 6.264], [5.906, 0.0, 7.656], [5.906, 1.969, 9.048], [3.937, 1.969, 10.44], [3.937, 3.937, 0.696], [5.906, 3.937, 2.088], [5.906, 5.906, 3.48], [3.937, 5.906, 4.872], [3.937, 3.937, 6.264], [5.906, 3.937, 7.656], [5.906, 5.906, 9.048], [3.937, 5.906, 10.44]]}, "structure_after_relaxing": {"cell_A": [[7.874, 0.0, 0.0], [0.0, 7.874, 0.0], [0.0, 0.0, 11.11]], "symbols": ["Si", "Ge", "Ge", "Ge", "Ge", "Ge", "Si", "Ge", "Si", "Ge", "Si", "Ge", "Ge", "Ge", "Ge", "Ge", "Si", "Si", "Si", "Ge", "Ge", "Ge", "Ge", "Si", "Si", "Ge", "Ge", "Si", "Ge", "Si", "Ge", "Si"], "positions_A": [[-0.024, 0.001, 0.721], [1.98, -0.031, 2.056], [1.972, 1.972, 3.449], [-0.035, 1.969, 4.828], [0.004, 0.003, 6.256], [1.982, 0.027, 7.673], [1.999, 1.966, 9.071], [0.023, 1.969, 10.442], [0.003, 3.937, 0.707], [1.98, 3.969, 2.055], [1.998, 5.902, 3.47], [0.023, 5.905, 4.834], [-0.027, 3.934, 6.274], [1.982, 3.911, 7.672], [1.995, 5.909, 9.079], [-0.014, 5.906, 10.466], [3.962, 0.004, 0.673], [5.895, 0.025, 2.05], [5.901, 1.944, 3.421], [3.972, 1.968, 4.827], [3.932, -0.024, 6.219], [5.892, -0.008, 7.649], [5.875, 1.996, 9.042], [3.916, 1.97, 10.441], [3.934, 3.934, 0.659], [5.894, 3.911, 2.049], [5.876, 5.932, 3.443], [3.916, 5.904, 4.832], [3.964, 3.96, 6.237], [5.893, 3.945, 7.648], [5.877, 5.878, 9.049], [3.949, 5.905, 10.463]]}}, "superlattice_before_relaxing": {"cell_A": [[7.874, 0.0, 0.0], [0.0, 7.874, 0.0], [0.0, 0.0, 33.802]], "symbols": ["Ge", "Ge", "Ge", "Ge", "Ge", "Ge", "Ge", "Ge", "Ge", "Ge", "Ge", "Ge", "Ge", "Ge", "Ge", "Ge", "Ge", "Ge", "Ge", "Ge", "Ge", "Ge", "Ge", "Ge", "Ge", "Ge", "Ge", "Ge", "Ge", "Ge", "Ge", "Ge", "Ge", "Ge", "Ge", "Ge", "Ge", "Ge", "Ge", "Ge", "Ge", "Ge", "Ge", "Ge", "Ge", "Ge", "Ge", "Ge", "Si", "Ge", "Ge", "Ge", "Ge", "Ge", "Si", "Ge", "Si", "Ge", "Si", "Ge", "Ge", "Ge", "Ge", "Ge", "Si", "Si", "Si", "Ge", "Ge", "Ge", "Ge", "Si", "Si", "Ge", "Ge", "Si", "Ge", "Si", "Ge", "Si", "Si", "Ge", "Ge", "Ge", "Si", "Ge", "Si", "Ge", "Si", "Si", "Si", "Ge", "Si", "Ge", "Ge", "Si"], "positions_A": [[7.874, 7.874, 0.714], [1.969, 7.874, 2.142], [1.969, 1.969, 3.57], [7.874, 1.969, 4.998], [7.874, 7.874, 6.427], [1.969, 7.874, 7.855], [1.969, 1.969, 9.283], [7.874, 1.969, 10.711], [7.874, 7.874, 12.139], [1.969, 7.874, 13.567], [1.969, 1.969, 14.995], [7.874, 1.969, 16.423], [7.874, 3.937, 0.714], [1.969, 3.937, 2.142], [1.969, 5.906, 3.57], [7.874, 5.906, 4.998], [7.874, 3.937, 6.427], [1.969, 3.937, 7.855], [1.969, 5.906, 9.283], [7.874, 5.906, 10.711], [7.874, 3.937, 12.139], [1.969, 3.937, 13.567], [1.969, 5.906, 14.995], [7.874, 5.906, 16.423], [3.937, 7.874, 0.714], [5.906, 7.874, 2.142], [5.906, 1.969, 3.57], [3.937, 1.969, 4.998], [3.937, 7.874, 6.427], [5.906, 7.874, 7.855], [5.906, 1.969, 9.283], [3.937, 1.969, 10.711], [3.937, 7.874, 12.139], [5.906, 7.874, 13.567], [5.906, 1.969, 14.995], [3.937, 1.969, 16.423], [3.937, 3.937, 0.714], [5.906, 3.937, 2.142], [5.906, 5.906, 3.57], [3.937, 5.906, 4.998], [3.937, 3.937, 6.427], [5.906, 3.937, 7.855], [5.906, 5.906, 9.283], [3.937, 5.906, 10.711], [3.937, 3.937, 12.139], [5.906, 3.937, 13.567], [5.906, 5.906, 14.995], [3.937, 5.906, 16.423], [7.85, 0.001, 17.859], [1.98, 7.843, 19.194], [1.972, 1.972, 20.587], [7.839, 1.969, 21.966], [0.004, 0.003, 23.394], [1.982, 0.027, 24.81], [1.999, 1.966, 26.208], [0.023, 1.969, 27.58], [0.003, 3.937, 17.844], [1.98, 3.969, 19.193], [1.998, 5.902, 20.608], [0.023, 5.905, 21.972], [7.848, 3.934, 23.411], [1.982, 3.911, 24.809], [1.995, 5.909, 26.216], [7.861, 5.906, 27.604], [3.962, 0.004, 17.811], [5.895, 0.025, 19.188], [5.901, 1.944, 20.559], [3.972, 1.968, 21.964], [3.932, 7.85, 23.357], [5.892, 7.866, 24.787], [5.875, 1.996, 26.18], [3.916, 1.97, 27.579], [3.934, 3.934, 17.796], [5.894, 3.911, 19.187], [5.876, 5.932, 20.581], [3.916, 5.904, 21.97], [3.964, 3.96, 23.374], [5.893, 3.945, 24.786], [5.877, 5.878, 26.187], [3.949, 5.905, 27.601], [7.85, 0.001, 28.968], [1.98, 7.843, 30.304], [1.972, 1.972, 31.696], [7.839, 1.969, 33.076], [0.003, 3.937, 28.954], [1.98, 3.969, 30.303], [1.998, 5.902, 31.717], [0.023, 5.905, 33.082], [3.962, 0.004, 28.921], [5.895, 0.025, 30.298], [5.901, 1.944, 31.669], [3.972, 1.968, 33.074], [3.934, 3.934, 28.906], [5.894, 3.911, 30.297], [5.876, 5.932, 31.691], [3.916, 5.904, 33.079]]}, "superlattice_after_relaxing": {"cell_A": [[7.874, 0.0, 0.0], [0.0, 7.874, 0.0], [0.0, 0.0, 33.802]], "symbols": ["Ge", "Ge", "Ge", "Ge", "Ge", "Ge", "Ge", "Ge", "Ge", "Ge", "Ge", "Ge", "Ge", "Ge", "Ge", "Ge", "Ge", "Ge", "Ge", "Ge", "Ge", "Ge", "Ge", "Ge", "Ge", "Ge", "Ge", "Ge", "Ge", "Ge", "Ge", "Ge", "Ge", "Ge", "Ge", "Ge", "Ge", "Ge", "Ge", "Ge", "Ge", "Ge", "Ge", "Ge", "Ge", "Ge", "Ge", "Ge", "Si", "Ge", "Ge", "Ge", "Ge", "Ge", "Si", "Ge", "Si", "Ge", "Si", "Ge", "Ge", "Ge", "Ge", "Ge", "Si", "Si", "Si", "Ge", "Ge", "Ge", "Ge", "Si", "Si", "Ge", "Ge", "Si", "Ge", "Si", "Ge", "Si", "Si", "Ge", "Ge", "Ge", "Si", "Ge", "Si", "Ge", "Si", "Si", "Si", "Ge", "Si", "Ge", "Ge", "Si"], "positions_A": [[7.873, 7.872, 0.711], [1.972, 7.875, 2.131], [1.971, 1.97, 3.56], [7.873, 1.969, 4.987], [7.875, 7.876, 6.422], [1.968, 7.875, 7.855], [1.969, 1.969, 9.286], [7.875, 1.969, 10.717], [7.874, 7.875, 12.147], [1.968, 7.874, 13.578], [1.966, 1.963, 15.014], [7.877, 1.964, 16.457], [7.867, 3.938, 0.701], [1.972, 3.935, 2.121], [1.968, 5.904, 3.559], [7.876, 5.905, 4.994], [7.874, 3.935, 6.424], [1.968, 3.936, 7.855], [1.968, 5.906, 9.286], [7.875, 5.905, 10.718], [7.876, 3.937, 12.15], [1.968, 3.938, 13.588], [1.967, 5.912, 15.018], [7.865, 5.912, 16.445], [3.937, 7.848, 0.696], [5.901, 7.864, 2.133], [5.902, 1.969, 3.554], [3.938, 1.969, 4.992], [3.936, 7.875, 6.424], [5.906, 7.874, 7.855], [5.906, 1.969, 9.287], [3.936, 1.969, 10.718], [3.937, 7.875, 12.148], [5.907, 7.877, 13.578], [5.91, 1.968, 15.015], [3.936, 1.964, 16.445], [3.943, 3.963, 0.685], [5.901, 3.947, 2.132], [5.905, 5.905, 3.571], [3.935, 5.905, 4.995], [3.937, 3.936, 6.425], [5.906, 3.937, 7.855], [5.906, 5.905, 9.287], [3.937, 5.905, 10.719], [3.936, 3.937, 12.152], [5.907, 3.935, 13.579], [5.908, 5.907, 15.002], [3.948, 5.912, 16.442], [7.852, -0.006, 17.836], [1.973, 7.843, 19.185], [1.969, 1.975, 20.573], [7.839, 1.97, 21.959], [0.005, 0.004, 23.391], [1.983, 0.028, 24.81], [1.999, 1.966, 26.211], [0.023, 1.97, 27.583], [0.0, 3.945, 17.81], [1.973, 3.97, 19.172], [1.995, 5.9, 20.597], [0.026, 5.904, 21.969], [7.848, 3.933, 23.409], [1.982, 3.91, 24.809], [1.994, 5.909, 26.218], [7.86, 5.905, 27.608], [3.962, -0.0, 17.826], [5.904, 0.018, 19.177], [5.906, 1.944, 20.543], [3.972, 1.969, 21.95], [3.931, 7.851, 23.35], [5.892, 7.866, 24.785], [5.874, 1.996, 26.18], [3.916, 1.97, 27.58], [3.939, 3.939, 17.8], [5.904, 3.917, 19.174], [5.881, 5.932, 20.577], [3.915, 5.903, 21.96], [3.964, 3.96, 23.369], [5.892, 3.944, 24.784], [5.877, 5.877, 26.188], [3.949, 5.905, 27.603], [7.848, 0.002, 28.971], [1.982, 7.843, 30.301], [1.975, 1.966, 31.699], [7.842, 1.962, 33.079], [0.004, 3.936, 28.96], [1.982, 3.969, 30.31], [2.002, 5.909, 31.721], [0.021, 5.91, 33.075], [3.964, 0.005, 28.921], [5.893, 0.026, 30.301], [5.898, 1.942, 31.678], [3.968, 1.962, 33.089], [3.933, 3.933, 28.909], [5.893, 3.909, 30.301], [5.871, 5.932, 31.692], [3.918, 5.911, 33.088]]}, "run_times": ["r²SCAN+rVV10 relaxation of a strained layer in VASP, 2 runs (4 to 32 atoms): 106 to 1,052 s each on 16 vCPUs (AMD EPYC, Intel Xeon).", "r²SCAN and HSE06 levels of a strained layer in VASP, 2 runs (4 to 32 atoms): 154 to 2,428 s each on 16 vCPUs (AMD EPYC).", "r²SCAN levels of a strained layer, without and with spin–orbit coupling, in VASP, 2 runs (4 to 32 atoms): 69 to 560 s each on 16 vCPUs (AMD EPYC, Intel Xeon).", "r²SCAN relaxation of the superlattice in VASP (96 atoms): 1,103 s on 60 vCPUs (AMD EPYC)."]}